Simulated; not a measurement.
{"formula": "Sb2Te3", "space_group": "R-3m", "property": "the elastic constants, and the bulk, shear and Young's moduli, in a hybrid", "method": {"name": "small strains in a hybrid, starting from the crystal as relaxed in r²SCAN0", "program": "dft", "run_in": "r²SCAN0", "as_run": ["The DFT code strained the relaxed crystal in r²SCAN0. Its stresses are corrected for a coarse k-mesh by runs of r²SCAN."], "by_quantity": ["bulk modulus: r²SCAN0, Hill's mean"], "in_general": "The crystal is strained slightly along each independent direction, in the hybrid that relaxed it and its own magnetic order. Each cell's atoms are relaxed on a coarse k-mesh, and r²SCAN's change of stress on a fine one corrects for that, except in a magnetic or correlated insulator, or where a strain nearly closes r²SCAN's gap. The moduli are Hill's means at 0 K. The DFT code relaxes the crystal and each strained cell's atoms, and gives the stresses. Our own scripts combine them and fit the constants."}, "notes": ["The DFT code strained the relaxed crystal in r²SCAN0. Its stresses are corrected for a coarse k-mesh by runs of r²SCAN."], "caution": "Some of these results are doubtful; see the notes after them.", "values": {"bulk_modulus_in_GPa": 22, "shear_modulus_in_GPa": 13, "Young's_modulus_in_GPa": 32}, "structure": {"cell": {"a": 4.263, "c": 32.312}, "sites": [["Sb", "6c", 0, 0, 0.3947], ["Te", "3a", 0, 0, 0], ["Te", "6c", 0, 0, 0.2202]], "relaxed_in": "r²SCAN0", "starting_structure": "a measured one from the Crystallography Open Database"}, "notes_on_the_results": {"notes": ["Elastic constants in GPa (atoms relaxed under strains of about 1%, x along a and y in the plane of a and b): C₁₁ = 73.0, C₁₂ = 19.6, C₁₃ = 9.7, C₃₃ = 17.7, C₄₄ = 6.5, C₁₄ = −3.3.", "A polycrystal, by Hill's mean: bulk modulus 21.6 GPa, shear modulus 12.9 GPa, Young's modulus 32.3 GPa, Poisson's ratio 0.25. The crystal is so anisotropic that the mean is only a rough guide, since Reuss's and Voigt's bounds put the bulk modulus between 16.2 and 26.9 GPa and the shear modulus between 9.6 and 16.2 GPa.", "Held at the hybrid's lattice and not its own, and with its atoms relaxed, r²SCAN gives a bulk modulus of 22.2 GPa and a shear modulus of 14.0 GPa."]}, "run_times": {"this_calculation": ["r²SCAN relaxation in a fixed cell for the elastic constants (5 atoms, 392 k-points, 4 steps): 32 s on 4 vCPUs (AMD EPYC).", "r²SCAN relaxation in a fixed cell for the elastic constants, 4 runs (5 atoms, 392 k-points): from 20 s (5 steps) to 24 s (4 steps) on 16 vCPUs (AMD EPYC), summing to 88 s.", "r²SCAN0 relaxation in a fixed cell for the elastic constants, 4 runs (5 atoms, 50 k-points): from 1.9 min (3 steps) to 3.1 min (2 steps) on 16 vCPUs (Intel Xeon), summing to 9.6 min.", "r²SCAN single point for the elastic constants, 8 runs (5 atoms): from 3 s (50 k-points) to 11 s (392 k-points) on 4 vCPUs (AMD EPYC), summing to 53 s.", "Together these used 3.0 vCPU-hours."]}}